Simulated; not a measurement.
{"formula": "Ag3CuI4", "space_group": "I-42m", "property": "phonon spectrum", "method": {"name": "harmonic phonons by finite displacements in r²SCAN+rVV10", "program": "The DFT code for the forces and phonopy 4.13 for the interpolation, with our own scripts for the force constants and sums", "known_error": "In our tests of r²SCAN on insulators without moments, the highest optical frequency at Γ, without any longitudinal shift, was typically 1.3% from the measured one (91 crystals) and the entropy at 298 K 1.2% (62), with nine in ten within about 6 and 4%, but one soft polar mode was 30% too low."}, "notes": ["The force constants are from frozen waves at 4 distinct wavevectors, on a superlattice that is at least 12 Å across.", "The LO–TO splitting is from Born charges and ε∞ found by perturbation theory with r²SCAN.", "The optical frequencies at Γ are without the shift of the longitudinal modes.", "The sums over the modes are given whether or not the crystal survives to each temperature, and leave out anharmonicity and thermal expansion.", "An instability between the calculated wavevectors could be missed, as could a weak one to a uniform strain.", "The Debye temperature is that of a Debye spectrum with the same mean frequency, and can lie far from the usual one, which rests on the sound waves.", "The dispersion's lines are in the reciprocal axes of the conventional cell, and run from Γ up to the wave that doubles the primitive cell. A point with * is interpolated, which is least sure for the lowest branches, and can make a real mode imaginary. At ζ = 0 the longitudinal modes have their shift for that direction.", "Wavevectors q are in the reciprocal axes of the conventional cell.", "The values leave out spin–orbit coupling.", "The remaining notes are on the crystal's structure and ground state.", "r²SCAN binds monovalent Cu in halides too weakly against divalent Cu and the metal, by 0.3 to 0.5 eV for each Cu atom in our tests against measurement. So it makes the real CuCl, CuBr and CuI unstable, and halides with less Cu too stable.", "r²SCAN+rVV10 puts Cu's and Ag's filled d levels too high, so such a compound's gap is typically 1 to 2 eV too narrow, and can close.", "With spin–orbit coupling a gap in r²SCAN+rVV10 is usually too narrow, so it needn't be nearer the real one than the gap without."], "structure": {"cell": {"a": 6.388, "c": 12.708}, "sites": [["Ag", "2a", 0, 0, 0], ["Ag", "4d", 0, 0.5, 0.25], ["Cu", "2b", 0, 0, 0.5], ["I", "8i", 0.2344, 0.2344, 0.382]], "relaxed_in": "r²SCAN+rVV10", "starting_structure": "a calculated one from the Alexandria database"}, "values": {"has_imaginary_modes": false, "highest_frequency_cm-1": 145, "optical_frequencies_at_gamma_cm-1": [19, 19, 32, 35, 36, 36, 95, 95, 98, 106, 107, 109, 110, 110, 121, 121, 122, 131, 140, 140, 141], "highest_longitudinal_frequency_at_gamma_cm-1": 145, "frequencies_at_zone_boundary_cm-1": {"q = (1/2, 1/2, 0)": [16, 17, 18, 19, 22, 23, 32, 39, 73, 79, 84, 86, 111, 112, 113, 114, 114, 115, 124, 128, 130, 139, 139, 142], "q = (0, 0, 1)": [17, 17, 18, 19, 19, 28, 32, 32, 64, 66, 98, 98, 113, 113, 113, 115, 115, 118, 118, 126, 128, 140, 140, 144], "q = (1/2, 0, 1/2)": [18, 19, 23, 24, 29, 36, 36, 39, 68, 70, 88, 88, 105, 110, 113, 116, 120, 121, 123, 124, 128, 140, 142, 142]}, "dispersion_cm-1": {"(ζ, 0, 0)": {"ζ = 0": [0, 0, 0, 19, 19, 32, 35, 36, 36, 95, 96, 98, 106, 107, 109, 110, 121, 121, 122, 122, 131, 140, 141, 144], "ζ = 1/4*": [13, 15, 21, 24, 30, 33, 34, 37, 37, 89, 90, 96, 106, 109, 110, 113, 121, 121, 121, 125, 130, 140, 142, 143], "ζ = 1/2*": [18, 21, 22, 23, 30, 34, 36, 39, 63, 76, 81, 94, 106, 108, 113, 117, 118, 122, 123, 124, 128, 139, 142, 142], "ζ = 3/4*": [19, 20, 22, 24, 26, 30, 34, 34, 65, 71, 87, 96, 109, 111, 114, 115, 118, 120, 121, 125, 128, 140, 141, 143], "ζ = 1": [17, 17, 18, 19, 19, 28, 32, 32, 64, 66, 98, 98, 113, 113, 113, 115, 115, 118, 118, 126, 128, 140, 140, 144]}, "(ζ, ζ, 0)": {"ζ = 0": [0, 0, 0, 19, 19, 32, 35, 36, 36, 95, 96, 98, 106, 107, 109, 110, 121, 121, 122, 122, 131, 140, 141, 144], "ζ = 1/8*": [9, 13, 20, 22, 24, 31, 35, 36, 37, 91, 93, 97, 106, 109, 110, 111, 120, 121, 122, 124, 130, 140, 141, 144], "ζ = 1/4*": [15, 20, 22, 23, 28, 31, 34, 38, 48, 83, 89, 95, 107, 111, 111, 112, 118, 120, 124, 127, 128, 140, 141, 143], "ζ = 3/8*": [17, 18, 20, 24, 24, 26, 32, 38, 64, 80, 87, 89, 108, 112, 113, 113, 116, 118, 125, 127, 129, 140, 140, 142], "ζ = 1/2": [16, 17, 18, 19, 22, 23, 32, 39, 73, 79, 84, 86, 111, 112, 113, 114, 114, 115, 124, 128, 130, 139, 139, 142]}, "(0, 0, ζ)": {"ζ = 0": [0, 0, 0, 19, 19, 32, 35, 36, 36, 95, 95, 98, 107, 109, 110, 110, 118, 121, 121, 122, 131, 140, 140, 145], "ζ = 1/4*": [7, 7, 17, 20, 20, 31, 34, 35, 35, 95, 95, 95, 108, 110, 111, 111, 117, 121, 121, 123, 131, 140, 140, 145], "ζ = 1/2*": [12, 12, 20, 20, 26, 30, 33, 33, 36, 87, 96, 96, 111, 111, 112, 112, 116, 120, 120, 126, 129, 140, 140, 144], "ζ = 3/4*": [16, 16, 20, 20, 21, 29, 32, 32, 51, 77, 97, 97, 112, 113, 113, 113, 116, 119, 119, 127, 128, 140, 140, 144], "ζ = 1": [17, 17, 18, 19, 19, 28, 32, 32, 64, 66, 98, 98, 113, 113, 113, 115, 115, 118, 118, 126, 128, 140, 140, 144]}}, "density_of_states": {"bin_width_cm-1": 10, "percent_of_modes": [0, 7, 15, 11, 1, 1, 2, 3, 7, 4, 5, 18, 14, 4, 9]}, "mean_frequency_cm-1": 84, "mean_frequency_by_element_cm-1": {"Ag": 69, "Cu": 103, "I": 90}, "debye_temperature_of_the_mean_frequency_K": 160, "widest_gap_cm-1": 8, "branch_groups": [{"branches": 12, "range_cm-1": [0, 98], "kinetic_energy_percent": {"Ag": 50, "I": 40, "Cu": 11}}, {"branches": 9, "range_cm-1": [105, 131], "kinetic_energy_percent": {"I": 65, "Ag": 33}}, {"branches": 3, "range_cm-1": [139, 145], "kinetic_energy_percent": {"Cu": 52, "I": 46}}], "zero_point_energy_meV_per_atom": 15.6, "vibrational_free_energy_meV_per_atom": {"50 K": 12, "100 K": 1, "200 K": -37, "298 K": -87, "600 K": -284, "1000 K": -605}, "vibrational_entropy_J_per_K_mol_atoms": {"50 K": 14.7, "100 K": 27.7, "200 K": 43.7, "298 K": 53.4, "600 K": 70.7, "1000 K": 83.4}, "isochoric_heat_capacity_J_per_K_mol_atoms": {"50 K": 15.5, "100 K": 21.6, "200 K": 24.0, "298 K": 24.5, "600 K": 24.8, "1000 K": 24.9}, "isochoric_specific_heat_at_298_K_J_per_g_K": 0.219, "mean_on_site_force_constant_N_per_m": {"Ag": 41, "Cu": 48, "I": 75}, "rms_displacement_along_one_axis_at_298_K_Å": {"Ag": 0.248, "Cu": 0.207, "I": 0.192}, "rms_displacement_along_one_axis_at_0_K_Å": {"Ag": 0.062, "Cu": 0.062, "I": 0.05}, "rms_displacement_by_axis_at_298_K_Å": {"Ag": {"c": 0.249, "perpendicular to c": 0.248}, "Cu": {"c": 0.204, "perpendicular to c": 0.208}, "I": {"c": 0.193, "perpendicular to c": 0.192}}}, "ground_state": {"method": "r²SCAN+rVV10", "program": "dft", "energy_above_hull_meV_per_atom": 26, "magnetic_order": "none"}, "notes_on_the_results": {"notes": ["The zone's boundary is listed only where a wave doubles the cell. The softest mode there has 56% of its kinetic energy on Ag and 44% on I, and moves the atoms mostly perpendicular to c. Ag moves furthest."]}, "run_times": {"this_property": ["r²SCAN+rVV10 single point (8 atoms, 128 k-points): 28 s on 4 vCPUs (Intel Xeon).", "r²SCAN+rVV10 single point, 34 runs: from 7 s (8 atoms, 128 k-points) to 59 s (16 atoms, 64 k-points) on 16 vCPUs, summing to 17 min.", "r²SCAN DFPT permittivity and Born charges with their ground state (8 atoms, 75 k-points, further k-points of its own for the field's response): 46 s on 16 vCPUs (Intel Xeon).", "phonopy, phonon spectrum and thermal properties from given force constants (8 atoms): 1 s on 4 vCPUs (Intel Xeon).", "phonopy, phonon density of states from given force constants (8 atoms): 1 s on 4 vCPUs (Intel Xeon).", "phonopy, phonon dispersion from given force constants (8 atoms): 1 s on 4 vCPUs (Intel Xeon).", "Together these used 4.9 vCPU-hours."]}}